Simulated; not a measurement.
{"film": "amorphous In–Ga–Zn oxide (In:Ga:Zn = 2:3:1)", "defect": "one added H", "method": "Plane-wave PAW DFT in VASP 6.6.1, with the potentials In_d, Ga_d_GW, Zn, O and H, at 450 eV, in a periodic amorphous cell of about 72 metal atoms, made self-consistent at the one k-point (¼, ¼, ¼). Each run begins with a rough one in PBEsol, which in a charged cell gives a BRMIX warning, as it starts from neutral atoms. Every run is a single point at a structure that r²SCAN relaxed in our DFT code, in a cell that a learned potential had quenched. A defect's structure is a minimum from a search about one site. It needn't be the lowest there, nor its charge the stable one. The cell has one defect for about 100 O, and a uniform background cancels any charge. Its O are matched to the perfect film's by the least movement, which also names any vacant site, and a distance from the defect is from the nearest of that site and its H. r²SCAN and LAK are meta-GGAs, and HSE06 is a screened hybrid. A quadrupole coupling, as NMR sees it, is C_Q = eQV_zz/h, where V_zz is the largest principal value in size of the electric field gradient at the nucleus, with the atoms at rest and no spin. η is that tensor's asymmetry, from 0 to 1, and near 1 the sign of C_Q means little. Q is 2.85783 for ²H, −25.58 for ¹⁷O, 772 for ¹¹⁵In, 107 for ⁷¹Ga and 122 for ⁶⁷Zn, in mb (Pyykkö, Mol. Phys. 116, 1328, 2018), the last good to 8%. The cores are frozen, so their polarisation is left out. The atoms described are any H, any hydroxyl's O, the nearest metal to any H on metal and, where electrons are trapped, the nearby metal or pair of metals whose spheres gain most s electrons in r²SCAN. Beside an H, those must also match the metals that hold the electrons in our DFT code. If that leaves no O or no metal, the most changed one is added, which is that within 4 Å whose 1s level the defect moves most, up or down. In, Ga and Zn count as bonded to O within 2.65, 2.35 and 2.5 Å, and to H within 2.45, 2.2 and 2.25, and H to O within 1.3.", "film's_making": "The film is modelled by 8 cubic, periodic and stoichiometric cells of 174 atoms, with no surface and no hydrogen of their own. A learned potential cooled each from a melt, at 10 K/ps from 1,900 to 700 K, at no pressure. r²SCAN relaxed the cells to zero pressure, though a cube keeps a shear stress of about 1 GPa, and aged them: it put a vacancy (neutral, and +2) or a proton at each O, or a hydride beside each metal atom, relaxed, undid that and relaxed again, and kept any form that was over 0.04 eV lower with no O–O or metal–metal bond. A wider search can still find lower ones. A sputtered or ALD film isn't made so, and its structure may differ.", "known_errors": "Against PySCF's r²SCAN with all electrons in 11 small molecules, the gradients at In, Ga and Zn were on average 10 to 12% too small with the usual potentials, and 2 to 4% with semicore ones, which free the next s and p shells. With either they were about 4% too small at O, and 3% too large at H. In four cells of amorphous InGaZnO₄, semicore potentials raised In's by 10%, Ga's by 9% and Zn's by 4%. No value here is corrected for that. In five defects' cells with the usual potentials, a cutoff of 600 eV or four k-points moved an element's in r²SCAN by under 1% on average. No larger cell was tried, and no second code has repeated a film.", "lab_check": "Against seven measured couplings of Zn, Ga and O in crystalline oxides and hydroxides, r²SCAN's median miss was 20%, which misses our bar of 15%, LAK's 20% and HSE06's 18%. r²SCAN's were 20 to 26% too small at three Ga, 43% at the one Zn, and up to 17% too large at three O. With semicore potentials, which we tried afterwards, its median miss was 18%. We found none at In or H, or in a film.", "series": "Quadrupole couplings: added H atoms in amorphous In–Ga–Zn oxide (In:Ga:Zn = 2:3:1)", "cell": {"name": "cell 8, site 137", "atoms_with_no_defect": "In24 Ga36 Zn12 O102", "side_Å": 12.92, "film's_density_g/cm³": 5.81}, "charge": "+1", "hydrogen_is": "a hydroxyl", "atoms_within_4_Å_of_the_defect_or_described_below,_by_their_numbers_in_this_cell,_xyz_in_Å": "H 174: 0.00 0.00 0.00; O 84: 0.24 0.65 -0.70; O 131: -0.69 -0.73 1.77; O 85: 2.11 -0.77 1.01; In 4: -0.53 -0.32 -2.44; O 90: -1.67 -1.55 -1.17; In 0: -1.00 2.37 0.37; O 147: 0.35 1.83 2.00; In 1: 2.65 0.71 -0.32; In 8: 1.07 -0.03 2.71; O 140: -2.70 1.06 0.59; O 168: 0.31 -3.04 0.44; Ga 34: -2.37 -0.10 1.99; Ga 49: 2.17 -2.44 0.34; Zn 66: -0.59 -2.53 2.28; O 102: 2.27 2.62 0.40; Ga 52: -0.93 -3.24 -1.00; O 137: 1.35 -1.21 -3.16; O 152: -1.98 2.80 -1.50; In 10: -3.69 -0.91 -0.66", "nuclei": [{"nucleus": "²H of atom 174", "is": "a hydroxyl's H", "neighbours_(and_how_many_O_each_metal_has)": "nearest O at 0.986 and 2.04 Å; its O has In at 2.14 Å (5 O), In at 2.37 Å (6 O), In at 2.43 Å (5 O)", "C_Q_MHz": {"r²SCAN": 0.235, "LAK": 0.234, "HSE06": 0.236}, "η": {"r²SCAN": 0.04, "LAK": 0.04, "HSE06": 0.04}}, {"nucleus": "¹⁷O of atom 84", "is": "a hydroxyl's O", "neighbours_(and_how_many_O_each_metal_has)": "In at 2.14 Å (5 O), In at 2.37 Å (6 O), In at 2.43 Å (5 O); H at 0.986 Å", "from_the_defect_Å": 0.99, "in_the_perfect_film": "In at 2.05 Å (5 O), In at 2.16 Å (5 O), In at 2.17 Å (6 O)", "moved_from_there_Å": 0.42, "in_the_perfect_film_in_r²SCAN": {"C_Q_MHz": 5.72, "η": 0.23}, "C_Q_MHz": {"r²SCAN": -4.82, "LAK": -5.17, "HSE06": -4.77}, "η": {"r²SCAN": 0.43, "LAK": 0.36, "HSE06": 0.46}}, {"nucleus": "¹¹⁵In of atom 1", "is": "the most changed metal within 4 Å", "neighbours": "O at 2.06, 2.07, 2.07, 2.09 and 2.43 Å; nearest metal Ga at 2.94 Å", "from_the_defect_Å": 2.76, "in_the_perfect_film": "O at 2.08, 2.10, 2.11, 2.13 and 2.16 Å; nearest metal Ga at 2.88 Å", "moved_from_there_Å": 0.25, "in_the_perfect_film_in_r²SCAN": {"C_Q_MHz": 293, "η": 0.51}, "C_Q_MHz": {"r²SCAN": 498, "LAK": 492, "HSE06": 524}, "η": {"r²SCAN": 0.37, "LAK": 0.37, "HSE06": 0.38}}], "other_atoms_within_4_Å": {"columns": "the atom (and its neighbours), its distance from the defect in Å, C_Q in MHz in the perfect film in r²SCAN, the same here in r²SCAN, LAK and HSE06, and η here in r²SCAN", "rows": ["O 131 (InGaZn) 2.04 4.18 2.92 2.69 3.05 0.47", "O 85 (In2Ga) 2.46 5.69 5.67 5.26 5.88 0.65", "In 4 (5 O) 2.52 335 251 246 263 0.70", "O 90 (In2Ga) 2.56 6.39 6.31 5.99 6.51 0.34", "In 0 (6 O) 2.60 83 156 156 165 0.79", "O 147 (In3Ga) 2.73 2.55 2.74 2.62 2.77 0.55", "In 8 (6 O) 2.92 125 140 139 146 0.73", "O 140 (In2GaZn) 2.96 -1.19 -1.28 -1.18 -1.39 0.40", "O 168 (Ga2Zn2) 3.09 3.63 3.71 3.61 3.81 0.79", "Ga 34 (4 O) 3.10 19.4 15.7 15.7 16.2 0.32", "Ga 49 (4 O) 3.28 -29.9 -29.9 -30.0 -31.3 0.42", "Zn 66 (4 O) 3.46 -33.5 -32.9 -33.1 -34.3 0.42", "O 102 (InGa2) 3.48 4.89 5.44 5.18 5.62 0.03", "Ga 52 (4 O) 3.51 11.5 11.7 11.7 12.1 0.53", "O 137 (In2Ga2) 3.64 1.76 2.11 2.02 2.19 0.28", "O 152 (InGa2) 3.74 4.73 4.62 4.16 4.91 0.46", "In 10 (6 O) 3.86 210 226 223 237 0.63"]}, "run_times": ["r²SCAN ground state, with core levels and field gradients, in VASP, 2 runs (174 to 175 atoms): 685 to 706 s each on 16 vCPUs (AMD EPYC, Intel Xeon).", "LAK ground state, with core levels and field gradients, in VASP (175 atoms): 715 s on 16 vCPUs (Intel Xeon).", "HSE06 ground state, with core levels and field gradients, in VASP (175 atoms): 3,344 s on 16 vCPUs (AMD EPYC)."]}